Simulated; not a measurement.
{"title": "PH₃(g) → PH₂* + H*, at two bonded surface atoms (bare Ga and bare As) on GaAs(110), strained by −3.0% in its plane", "sort": "dissociative adsorption", "process": "epitaxy on GaAs from the vapour, or its doping, pretreatment or contamination", "equation": "PH₃(g) → PH₂* + H*", "surface": "GaAs(110), strained by −3.0% in its plane: unreconstructed, and the face of cleavage rather than the usual one of growth. It is clean. The site is two bonded surface atoms (Ga and As), which are bare. In the equation, * marks a group on the surface.", "molecules": ["phosphine"], "series": [{"series": "dissociative adsorption, as the strain changes (reaction: PH₃(g) → PH₂* + H*; crystal: GaAs; face: (110); cover of the other sites: none; at two bonded surface atoms (bare Ga and bare As))", "what_changes": "the strain", "here": "strained by −3.0% in its plane"}, {"series": "dissociative adsorption, as the reaction changes (crystal: GaAs; face: (110); cover of the other sites: none; strain: strained by −3.0% in its plane; at two bonded surface atoms (bare Ga and bare As))", "what_changes": "the reaction", "here": "PH₃(g) → PH₂* + H*"}], "method": {"slab": "The slab has 5 atomic layers, and was built, before its strain, at the bulk's r²SCAN+rVV10 lattice constants. Its lowest layer is held, as is the underside's ending of H. The top's reconstruction and cover were chosen, and weren't tested against others. For this record DFT relaxed all but the 24 held atoms of the slab's 72 (Ga₃₀As₃₀H₁₂), in a periodic cell of 11.62 by 10.96 Å at 90° (1.27 nm²) that is 25 Å high.", "dft": "Plane-wave PAW DFT in our DFT code, with a cutoff of 510 eV (around which the plane waves fade out), a 2×2 mesh of k-points shifted from Γ by 0.5 and 0.5 of a step, Gaussian smearing of 0.02 eV and a dipole correction. Each gas is one molecule in a box, at the same cutoff. Structures were converged on r²SCAN+rVV10's own forces, to 0.03 eV/Å unless a doubt says otherwise, by our optimiser, in which a learned potential only chooses the next point. Each energy is then a single point with a search for lower electronic states, magnetic ones included. The values in HSE06-D3(BJ), rev-vdW-DF2, RPBE and ωB97M-V are such single points on r²SCAN+rVV10's structures, and not those methods' own minima or saddles. RPBE has no dispersion term, so can put a state that dispersion binds, as it does a large adsorbed molecule, far too high.", "search": "Paths were searched with the potential PET-MAD (PET-MAD-S 1.6, learned from r²SCAN without spin), with D3(BJ) added. From 2 choices of reacting atoms it relaxed 105 poses with the bonds half made, tried to climb from 16 of them to saddles, and drove the bonds from 10 other starts, and found 15 paths, repeats included. The choices were of these sorts: PH₂ goes to the Ga atom and H to the As atom; PH₂ goes to the As atom and H to the Ga atom. 3 of the lowest paths were then tried in DFT. The record gives one that runs downhill from the gas if there is one, and otherwise the lowest, preferring those without side reactions. Each saddle has a negative curvature in DFT, and was followed down on both sides. A lower path, or another reaction altogether, may exist. Any barrier between the gas and the path's start wasn't searched for in DFT.", "zero_point_terms": "They are harmonic, from the vibrations of 10 atoms at and around the reacting bonds, with all the others held. Each is for r²SCAN+rVV10's own states, and needn't suit a method whose value is between others.", "warnings": "The optimiser's points go through the program's interface for dynamics, which can warn of a trajectory's energy whenever the search jumps to an unrelated structure. A real change of electronic state at a given structure shows against its single point, and is then listed as a doubt."}, "known_errors": ["This sort of step missed our check against measurements. Against 3 measured activation energies of hydrides' and HCl's sticking on Si(001) and Ge(001), with zero-point terms added and the lowest of our mechanisms for each, r²SCAN+rVV10 was off by 0.33 eV on average (98% of their mean size), and too low in each. On the same structures the error was 0.26 eV (77%) in HSE06-D3(BJ), 0.21 eV (62%) in rev-vdW-DF2, 0.19 eV (57%) in RPBE. An apparent activation energy of sticking is only a rough measure of the saddle's energy from the gas.", "In 94 random steps of this kind, a second search with two to four times the tries found a path more than 0.1 eV lower, or one with no barrier, in 6, where barriers averaged 1.0 eV. Six slower ones hadn't ended, and neither search can find a mechanism that wasn't among its routes.", "On our structures, mostly of non-metals, VASP's single points repeated 133 of r²SCAN+rVV10's barriers to 0.008 eV on average (1% of their mean size), and 159 reaction energies to 0.012 eV (1%). A finer k-mesh moved such values by under 0.01 eV on average (under 1%), and by 0.17 eV at most.", "Energies are electronic ones, extrapolated to no smearing, with no zero-point, thermal or entropy terms and no spin–orbit coupling. They hold for this slab and coverage, and the slab's size wasn't varied for this case."], "reacting_bonds": {"site_and_mechanism": "PH₂ goes to the Ga atom and H to the As atom", "bonds_to_form": ["P73–Ga8", "H74–As4"], "bonds_to_break": ["P73–H74"]}, "outcome": "One saddle was found on the path.", "values": [{"quantity": "barrier", "definition": "The energy of the saddle less that of the path's start.", "eV": {"r²SCAN+rVV10": 1.47, "HSE06-D3(BJ)": 1.53, "rev-vdW-DF2": 1.43, "RPBE": 1.43, "ωB97M-V": 1.79}, "agreement": "The slab's 4 methods with dispersion span 0.36 eV, or 24% of r²SCAN+rVV10's value.", "zero_point_term_to_add_eV": {"r²SCAN+rVV10": -0.12}}, {"quantity": "saddle's energy from the gas", "definition": "The energy of the saddle less that of the reactants apart. It's negative where the saddle lies below the gas's level.", "eV": {"r²SCAN+rVV10": 0.67, "HSE06-D3(BJ)": 0.59, "rev-vdW-DF2": 0.79, "RPBE": 1.28, "ωB97M-V": 1.03}, "agreement": "The slab's 4 methods with dispersion agree on the sign, and span 0.44 eV, or 66% of r²SCAN+rVV10's value. RPBE, without dispersion, has the same sign as r²SCAN+rVV10.", "zero_point_term_to_add_eV": {"r²SCAN+rVV10": -0.04}}, {"quantity": "reverse barrier", "definition": "The energy of the saddle less that of the path's end.", "eV": {"r²SCAN+rVV10": 1.14, "HSE06-D3(BJ)": 1.21, "rev-vdW-DF2": 1.1, "RPBE": 1.13, "ωB97M-V": 1.47}, "agreement": "The slab's 4 methods with dispersion span 0.37 eV, or 32% of r²SCAN+rVV10's value.", "zero_point_term_to_add_eV": {"r²SCAN+rVV10": -0.07}}, {"quantity": "adsorption energy", "definition": "The energy of the path's start less that of the reactants apart. It's negative where the gas binds, before it reacts. Only places near the reacting sites were searched.", "eV": {"r²SCAN+rVV10": -0.8, "HSE06-D3(BJ)": -0.94, "rev-vdW-DF2": -0.63, "RPBE": -0.15, "ωB97M-V": -0.76}, "agreement": "The slab's 4 methods with dispersion agree on the sign, and span 0.31 eV, or 39% of r²SCAN+rVV10's value. RPBE, without dispersion, has the same sign as r²SCAN+rVV10.", "zero_point_term_to_add_eV": {"r²SCAN+rVV10": 0.08}}, {"quantity": "reaction energy", "definition": "The energy of the path's end less that of the reactants apart. It's negative where the step releases energy. The product is the minimum in which this path ends, and may not be the lowest.", "eV": {"r²SCAN+rVV10": -0.46, "HSE06-D3(BJ)": -0.61, "rev-vdW-DF2": -0.31, "RPBE": 0.15, "ωB97M-V": -0.45}, "agreement": "The slab's 4 methods with dispersion agree on the sign, and span 0.30 eV, or 65% of r²SCAN+rVV10's value. RPBE, without dispersion, has the opposite sign to r²SCAN+rVV10.", "zero_point_term_to_add_eV": {"r²SCAN+rVV10": 0.03}}], "rate_constants": {"about": "log₁₀ of rates in s⁻¹ over one saddle at one site, by harmonic transition-state theory. Each takes its method's energies, and r²SCAN+rVV10's quantum vibrations of the atoms that the zero-point terms cover, with those under 50 cm⁻¹ raised to that. The spread is that of the methods with dispersion. It isn't the whole error, since tunnelling, other paths, anharmonic motion and the other atoms' entropy are left out. None is given where a barrier is too low for the theory, or from a molecule that the method binds by under 3kT. They haven't been checked against measurements, and aren't rates of growth or etching.", "tables": [{"of": "From the gas over the saddle. It's for a free site and an ideal gas at 1 Torr, and holds while adsorbed molecules mostly desorb again. None is given where they would mostly fill the site.", "rates": [{"celsius": 400, "log10_per_second": {"r²SCAN+rVV10": -2.7, "HSE06-D3(BJ)": -2.1, "rev-vdW-DF2": -3.6, "RPBE": -7.2, "ωB97M-V": -5.3}, "spread_in_decades": 3.2}, {"celsius": 550, "log10_per_second": {"r²SCAN+rVV10": -1.7, "HSE06-D3(BJ)": -1.2, "rev-vdW-DF2": -2.4, "RPBE": -5.4, "ωB97M-V": -3.8}, "spread_in_decades": 2.6}, {"celsius": 700, "log10_per_second": {"r²SCAN+rVV10": -0.9, "HSE06-D3(BJ)": -0.5, "rev-vdW-DF2": -1.6, "RPBE": -4.1, "ωB97M-V": -2.8}, "spread_in_decades": 2.3}]}, {"of": "From the path's start over the saddle. The molecule can desorb instead, so this doesn't rank gases by how readily they react.", "rates": [{"celsius": 400, "log10_per_second": {"r²SCAN+rVV10": 2.2, "HSE06-D3(BJ)": 1.8, "rev-vdW-DF2": 2.5, "RPBE": null, "ωB97M-V": -0.1}, "spread_in_decades": 2.6}, {"celsius": 550, "log10_per_second": {"r²SCAN+rVV10": 4.1, "HSE06-D3(BJ)": 3.7, "rev-vdW-DF2": 4.4, "RPBE": null, "ωB97M-V": 2.2}, "spread_in_decades": 2.2}, {"celsius": 700, "log10_per_second": {"r²SCAN+rVV10": 5.4, "HSE06-D3(BJ)": 5.1, "rev-vdW-DF2": 5.6, "RPBE": null, "ωB97M-V": 3.8}, "spread_in_decades": 1.8}]}, {"of": "Backwards from the path's end over the saddle.", "rates": [{"celsius": 400, "log10_per_second": {"r²SCAN+rVV10": 4.5, "HSE06-D3(BJ)": 4.0, "rev-vdW-DF2": 4.8, "RPBE": 4.6, "ωB97M-V": 2.0}, "spread_in_decades": 2.8}, {"celsius": 550, "log10_per_second": {"r²SCAN+rVV10": 6.0, "HSE06-D3(BJ)": 5.6, "rev-vdW-DF2": 6.2, "RPBE": 6.1, "ωB97M-V": 3.9}, "spread_in_decades": 2.3}, {"celsius": 700, "log10_per_second": {"r²SCAN+rVV10": 7.0, "HSE06-D3(BJ)": 6.7, "rev-vdW-DF2": 7.2, "RPBE": 7.1, "ωB97M-V": 5.3}, "spread_in_decades": 1.9}]}]}, "states": {"about": "All of these are r²SCAN+rVV10's, unless a key names another method. An atom's number is its place in the cell, and a bonded neighbour is any atom within about 1.3 times the sum of the covalent radii, which at a saddle can be a mere contact. Energies count from the surface before the step, with any arriving gas far away. An imaginary wavenumber is from DFT's curvature along a direction that the optimiser's model gave, so its size is a lower limit. Stiff vibrations are the harmonic ones above 1300 cm⁻¹, of the atoms around the reacting bonds alone. A slab's gap and edges are those of the whole thin slab at its k-points, surface states and underside included, so they aren't the material's own. Those points omit Γ, so they can overstate even the slab's gap, and serve only to compare states. Where a molecule has no bound empty level, its LUMO is a state of its box. The dipole is the whole cell's, and is positive where its positive end is on top.", "in_order": [{"state": "the surface before the step", "is": "a minimum", "bonded_neighbours_Å": {"As4": "Ga7 2.39, Ga8 2.39, Ga16 2.47", "Ga8": "As5 2.38, As4 2.39, As20 2.40"}, "bader_charges_e": {"As4": -0.63, "Ga8": 0.68}, "gap_eV": {"r²SCAN+rVV10": 1.67, "HSE06-D3(BJ)": 2.05}, "band_edges_from_the_vacuum_eV": {"r²SCAN+rVV10": {"highest_filled": -5.37, "lowest_empty": -3.71}, "HSE06-D3(BJ)": {"highest_filled": -5.54, "lowest_empty": -3.5}}, "dipole_e_Å": -0.09}, {"state": "the arriving gas", "is": "a molecule of PH₃", "lengths_Å": {"P73–H74": 1.42}, "stiff_vibrations_per_cm": [2395, 2403, 2405], "bonded_neighbours_Å": {"P73": "H74 1.42, H75 1.42, H76 1.42", "H74": "P73 1.42"}, "bader_charges_e": {"P73": 1.52, "H74": -0.51}, "homo_lumo_gap_eV": {"r²SCAN+rVV10": 6.77, "HSE06-D3(BJ)": 6.92}}, {"state": "the path's start", "is": "a minimum", "energy_eV": -0.8, "lengths_Å": {"P73–Ga8": 2.48, "H74–As4": 3.67, "P73–H74": 1.41}, "stiff_vibrations_per_cm": [2430, 2451, 2474], "bonded_neighbours_Å": {"As4": "Ga7 2.38, Ga8 2.42, Ga16 2.45", "Ga8": "As20 2.41, As4 2.42, As5 2.42, P73 2.48", "P73": "H76 1.41, H75 1.41, H74 1.41, Ga8 2.48", "H74": "P73 1.41"}, "bader_charges_e": {"As4": -0.67, "Ga8": 0.73, "P73": 1.61, "H74": -0.5, "sum over the atoms from the gas": 0.13}, "gap_eV": {"r²SCAN+rVV10": 1.71, "HSE06-D3(BJ)": 2.09}, "dipole_e_Å": 0.32}, {"state": "the saddle", "is": "a saddle", "energy_eV": 0.67, "lengths_Å": {"P73–Ga8": 2.36, "H74–As4": 1.72, "P73–H74": 1.86}, "angles_deg": {"H74–P73–Ga8": 77, "P73–H74–As4": 118}, "imaginary_wavenumber_per_cm": 841, "stiff_vibrations_per_cm": [2350, 2432], "bonded_neighbours_Å": {"As4": "H74 1.72, Ga7 2.38, Ga16 2.45, Ga8 2.46", "Ga8": "P73 2.36, As20 2.40, As5 2.42, As4 2.46", "P73": "H75 1.41, H76 1.42, Ga8 2.36", "H74": "As4 1.72"}, "bader_charges_e": {"As4": -0.61, "Ga8": 0.76, "P73": 0.81, "H74": 0.02, "sum over the atoms from the gas": -0.16}, "gap_eV": {"r²SCAN+rVV10": 1.72, "HSE06-D3(BJ)": 2.11}, "dipole_e_Å": 0.02}, {"state": "the path's end", "is": "a minimum", "energy_eV": -0.46, "lengths_Å": {"P73–Ga8": 2.33, "H74–As4": 1.51, "P73–H74": 4.14}, "stiff_vibrations_per_cm": [2185, 2379, 2390], "bonded_neighbours_Å": {"As4": "H74 1.51, Ga7 2.39, Ga16 2.45, Ga8 2.50", "Ga8": "P73 2.33, As5 2.42, As20 2.47, As4 2.50", "P73": "H75 1.42, H76 1.42, Ga8 2.33", "H74": "As4 1.51"}, "bader_charges_e": {"As4": -0.3, "Ga8": 0.77, "P73": 0.74, "H74": -0.21, "sum over the atoms from the gas": -0.48}, "gap_eV": {"r²SCAN+rVV10": 1.72, "HSE06-D3(BJ)": 2.12}, "dipole_e_Å": -0.19}]}, "structures": {"about": "Positions in Å of the reacting groups and the atoms that hold them, with the vacuum along +z. The slab is periodic in its plane, so two bonded atoms may be printed a cell apart. The minima and saddles are r²SCAN+rVV10's.", "the path's start": "As4 1.95 3.79 15.69; As5 5.82 3.76 15.68; Ga7 0.01 4.99 15.02; Ga8 3.89 5.16 15.22; Ga16 1.93 2.72 13.49; As20 3.88 6.73 13.39; P73 4.07 6.40 17.36; H74 3.79 5.47 18.38; H75 3.26 7.48 17.77; H76 5.33 6.85 17.78", "the saddle": "As4 1.96 3.93 15.43; As5 5.78 3.78 15.68; Ga7 -0.09 5.05 14.99; Ga8 3.97 5.34 15.32; Ga16 1.94 2.57 13.39; As20 3.89 6.77 13.40; P73 3.25 5.76 17.53; H74 2.34 4.19 17.08; H75 2.20 6.69 17.44; H76 4.07 6.45 18.46", "the path's end": "As4 1.99 4.09 15.31; As5 5.81 3.71 15.70; Ga7 -0.16 5.07 14.98; Ga8 4.10 5.41 15.60; Ga16 1.95 2.65 13.33; As20 3.89 6.69 13.49; P73 3.93 6.35 17.73; H74 1.77 3.06 16.40; H75 3.47 7.63 17.34; H76 5.30 6.74 17.75"}, "run_times": ["relaxations with the learned potential PET-MAD and D3(BJ) (72 atoms): 19 s on 8 vCPUs (Intel Xeon).", "search for the step's paths with the learned potential PET-MAD and D3(BJ) (76 atoms): 678 s on 16 vCPUs (Intel Xeon).", "r²SCAN+rVV10 relaxation in our DFT code, with the learned potential PET-MAD choosing the steps, 2 runs (72 to 76 atoms): 56 to 178 s each on 16 vCPUs (AMD EPYC, Intel Xeon).", "r²SCAN+rVV10 single point in our DFT code, with a search for lower electronic states, 5 runs (72 to 76 atoms): 135 to 265 s each on 16 vCPUs (AMD EPYC, AMD EPYC 9755, Intel Xeon).", "r²SCAN+rVV10 relaxation of a molecule in our DFT code, with the learned potential PET-MAD choosing the steps, 2 runs (4 atoms): 12 to 22 s each on 8 vCPUs (AMD EPYC).", "r²SCAN+rVV10 single point of a molecule in our DFT code, with a search for lower electronic states (4 atoms): 16 s on 8 vCPUs (AMD EPYC).", "r²SCAN+rVV10 search for saddles and their ends in our DFT code, with the learned potential PET-MAD choosing the steps (76 atoms): 724 s on 16 vCPUs (AMD EPYC).", "rev-vdW-DF2 single point of a molecule in our DFT code, with a search for lower electronic states (4 atoms): 9 s on 8 vCPUs (AMD EPYC).", "RPBE single point of a molecule in our DFT code, with a search for lower electronic states (4 atoms): 6 s on 8 vCPUs (AMD EPYC).", "HSE06-D3(BJ) single point of a molecule in our DFT code, with a search for lower electronic states (4 atoms): 10 s on 8 vCPUs (AMD EPYC).", "ωB97M-V single point of a molecule in our DFT code, with a search for lower electronic states (4 atoms): 29 s on 8 vCPUs (AMD EPYC).", "rev-vdW-DF2 single point in our DFT code, with a search for lower electronic states (72 atoms): 138 s on 16 vCPUs (AMD EPYC 9755).", "RPBE single point in our DFT code, with a search for lower electronic states (72 atoms): 120 s on 16 vCPUs (AMD EPYC 9755).", "HSE06-D3(BJ) single point in our DFT code, with a search for lower electronic states (72 atoms): 22 s on one H100.", "ωB97M-V single point in our DFT code, with a search for lower electronic states (72 atoms): 50 s on one H100.", "rev-vdW-DF2 single points on 3 structures in our DFT code, with a search for lower electronic states (76 atoms): 527 s on 16 vCPUs (Intel Xeon).", "RPBE single points on 3 structures in our DFT code, with a search for lower electronic states (76 atoms): 265 s on 16 vCPUs (AMD EPYC).", "HSE06-D3(BJ) single points on 3 structures in our DFT code, with a search for lower electronic states (76 atoms): 67 s on one H100.", "ωB97M-V single points on 3 structures in our DFT code, with a search for lower electronic states (76 atoms): 161 s on one H100.", "r²SCAN+rVV10 force constants by finite differences in our DFT code, 4 runs (72 to 76 atoms): 411 to 1,382 s each on 16 vCPUs (AMD EPYC, Intel Xeon 6975P-C).", "r²SCAN+rVV10 force constants by finite differences in our DFT code (4 atoms): 36 s on 8 vCPUs (AMD EPYC)."]}